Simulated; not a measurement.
{"formula": "CsYZnTe2Se", "space_group": "Cmcm", "property": "refractive index and optical absorption", "method": {"name": "r²SCAN+rVV10 by independent particles, moved to HSE06's gap, without excitons, local fields, phonons or spin–orbit coupling", "program": "dft", "known_error": "In our tests on 54 crystals with direct gaps over 1.2 eV, it missed the refractive index measured below the gap by 3% on average, while Abbe numbers were about a quarter too high, and absorption near the edge was often only half the measured."}, "notes": ["If p, d or f levels of Te form a band edge, spin–orbit coupling mixes them, which can brighten a weak or forbidden transition, though not one that parity forbids, and can shrink the spread between polarisations.", "The onsets share the error of HSE06's gap. In our tests on 150 semiconductors to which it gave 1 to 4 eV, HSE06 missed the measured gap by 0.3 eV on average, and was up to about 1 eV too narrow in ionic ones.", "The remaining notes are on the crystal's structure and ground state.", "The gap in r²SCAN+rVV10 is typically 20 to 30% too narrow, by our tests.", "With spin–orbit coupling a gap in r²SCAN+rVV10 is usually too narrow, so it needn't be nearer the real one than the gap without."], "caution": "Some of these results are doubtful; see the notes after them.", "structure": {"cell": {"a": 4.298, "b": 16.381, "c": 11.215}, "sites": [["Cs", "4c", 0, 0.2696, 0.25], ["Y", "4a", 0, 0, 0], ["Zn", "4c", 0, 0.5421, 0.25], ["Te", "8f", 0, 0.3717, 0.5535], ["Se", "4c", 0, 0.9544, 0.25]], "relaxed_in": "r²SCAN+rVV10", "starting_structure": "a calculated one from the Open Quantum Materials Database"}, "values": {"refractive_index_at_long_wavelengths": 2.48, "electronic_permittivity": 6.15, "refractive_index_at_589_nm": 2.75, "refractive_index_at_589_nm_by_polarisation": {"along a": 2.9, "along b": 2.61, "along c": 2.73}, "birefringence_at_long_wavelengths": 0.113, "birefringence_at_589_nm": 0.297, "abbe_number": null, "onset_of_direct_absorption_at_1_per_μm_eV": 2.28, "onset_above_band_gap_eV": 0.16, "onset_of_direct_absorption_at_10_per_μm_eV": 2.92, "direct_absorption_at_589_nm_per_μm": 0, "efficiency_of_an_ideal_solar_cell_0.5_μm_thick_by_direct_absorption_percent": 16.2}, "ground_state": {"method": "r²SCAN+rVV10", "program": "dft", "energy_above_hull_meV_per_atom": 4, "magnetic_order": "none"}, "notes_on_the_results": {"notes": ["Every transition is moved up by 0.43 eV, which makes the least direct gap 2.12 eV, as in HSE06. That is also its band gap.", "The transition across r²SCAN+rVV10's least direct gap, at Γ, is weak: its Kane energy 2|p|²/m is 0.06 eV, as a mean over polarisations (0.19 along a, 0.00 along b and 0.00 along c). The first transition at that point whose mean Kane energy is 1 eV or more lies 0.37 eV higher.", "Some polarisation reaches 1 per μm at 2.22 eV, and at 2.50 eV all of them do, a spread of 0.28 eV. By axis, it is first reached at 2.22 eV along a, 2.50 eV along b and 2.49 eV along c.", "Up to 9 eV, the mean ε₂, smoothed by 0.1 eV, has peaks of 8.1 at 4.0 eV, 9.7 at 5.3 eV and 8.7 at 6.4 eV.", "The mean index rises by 0.2599 from 656 to 486 nm, for an Abbe number of 6.7, which doesn't count, since the crystal absorbs at or near those wavelengths.", "Sunlight (AM1.5G) offers 12.1 mA/cm² above the band gap of 2.12 eV, of which a film 500 nm thick on a mirror, with no reflection at its front, absorbs 9.7. With only the radiative loss of a perfect absorber with that gap, a film's efficiency would be 16.2%.", "Spin–orbit coupling, which is left out, narrows the least direct gap by 0.19 eV, and may move the onsets by as much. The absorption at 589 nm could then be much stronger."]}, "run_times": {"this_property": ["HSE06 single point with band energies (12 atoms, 24 k-points, bands at 3 k-points): 34 s on 16 vCPUs (Intel Xeon).", "r²SCAN+rVV10 single point with independent-particle optics (12 atoms, 40 k-points, 20-point k-mesh for the optics, 159 bands, k·p interpolation between the k-points): 2.5 min on 4 vCPUs (Intel Xeon).", "r²SCAN+rVV10 single point with independent-particle optics (12 atoms, 40 k-points, 1 k-point for the optics, 34 empty bands): 57 s on 4 vCPUs (Intel Xeon).", "Together these used 23 vCPU-minutes."]}}